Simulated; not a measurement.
{"title": "Later ligand exchange, on hydroxylated monoclinic HfO₂(-111), with 2.3 terminal OH and 2.3 bridging OH per nm²: first InMe₃ binds at O–H and loses Me as CH₄; and in this step the grafted group loses Me as CH₄ to another O–H", "sort": "later ligand exchange", "process": "Steps of this sort occur in a precursor's half-cycle of atomic layer deposition. These molecules and this surface are one of many combinations that were calculated for comparison, and need not be a working process.", "equation": "O–H* + O–InMe₂* → (O)₂InMe* + CH₄", "notation": "A star marks what is bound to the surface. The atoms before a grafted atom count the surface's hydrogens that its ligands have taken, and it may be bonded to more. Me is methyl.", "surface": "hydroxylated monoclinic HfO₂(-111), with 2.3 terminal OH and 2.3 bridging OH per nm², carrying the product of O–H* + InMe₃ → O–InMe₂* + CH₄. Its In atom is bonded to one O and one OH of the face's own", "molecules": ["InMe₃, trimethylindium (TMIn)", "CH₄, methane"], "series": [{"series": "on several surfaces: first InMe₃ binds at X–H and loses Me as CH₄; and in this step the grafted group loses Me as CH₄ to another X–H", "what_changes": "the surface", "here": "hydroxylated monoclinic HfO₂(-111), with 2.3 terminal OH and 2.3 bridging OH per nm²"}, {"series": "on hydroxylated monoclinic HfO₂(-111), with 2.3 terminal OH and 2.3 bridging OH per nm²: first MMe₃ binds at O–H and loses Me as CH₄; and in this step the grafted group loses Me as CH₄ to another O–H", "what_changes": "the central atom M", "here": "In"}, {"series": "on hydroxylated monoclinic HfO₂(-111), with 2.3 terminal OH and 2.3 bridging OH per nm²: InMe₃ loses one Me after another, the first as it arrives from the gas", "what_changes": "the number of ligands already lost", "here": 1}], "method": {"slab": "The slab was cut from the bulk crystal, with 3 trilayers, of which the lowest is held. Water was split on it, at places that were sought with the learned potential PET-MAD and ranked in r²SCAN+rVV10. Its back has the same ending, which is held too. The cell has r²SCAN+rVV10's own lattice constants. A terminal OH can lean over to bridge two Hf at almost no change of energy, so an adsorbate can move it. On the like face of ZrO₂ every OH is bridging. For this record DFT relaxed all but the 45 held atoms of the slab's 134 (Hf₃₆InC₂H₁₇O₇₈), in a periodic cell of 11.87 by 12.09 Å at 114° (1.31 nm²) that is 27.5 Å high. Any DFT that went into making the slab beforehand, as for its lattice constants, was done in our DFT code, another plane-wave PAW code.", "dft": "Plane-wave PAW DFT in VASP 6.6.1, with a cutoff of 500 eV, the Γ point alone, Gaussian smearing of 0.01 eV and a dipole correction. Each gas is one molecule in a box, at the same cutoff. The PAW datasets are VASP's C_GW_new, H_GW, Hf_sv_GW, In_d and O_GW_new, whose projectors are applied in real space on slabs. Structures were converged on r²SCAN+rVV10's own forces, to 0.03 eV/Å unless a doubt says otherwise, by our optimiser, in which a learned potential only chooses the next point. Each energy is then a single point from a fresh start, with its total moment held at a whole number. Where a closed shell on a slab had orbitals that polarise easily, or a narrow gap, a start with opposed moments was tried too, and a triplet if that won, if the gap was narrow or, in r²SCAN+rVV10, if one atom had filled and empty levels close together. A molecule with a small gap was tried at other total moments. Other methods began from r²SCAN+rVV10's moments, and on a slab kept an open shell's total. The lowest state is given, and that search can miss a lower one. The values in HSE06-D3(BJ), rev-vdW-DF2 and RPBE are such single points on r²SCAN+rVV10's structures, and not those methods' own minima or saddles. RPBE has no dispersion term, so can put a state that dispersion binds, as it does a large adsorbed molecule, far too high. Short launches in RPBE start each run, seed its spins, and print the charges of r²SCAN+rVV10's orbitals, which they then hold still. Their energies and forces, of which VASP can warn, aren't used.", "search": "Paths were searched with the potential PET-MAD (PET-MAD-S 1.6, learned from r²SCAN without spin), with D3(BJ) added. From 2 choices of reacting atoms it relaxed 208 poses with the bonds half made, tried to climb from 20 of them to saddles, and drove the bonds from 20 other starts, and found 40 paths, repeats included. A second learned potential made 135 further searches for saddles. The path that is given began as the second potential's proposal. 5 of the lowest paths were then tried in DFT. The record gives one that runs downhill from the gas if there is one, and otherwise the lowest, preferring those without side reactions. Each saddle has a negative curvature in DFT, and was followed down on both sides. A lower path, or another reaction altogether, may exist.", "zero_point_terms": "They are harmonic, from the vibrations of 13 atoms at and around the reacting bonds, with all the others held. Each is for r²SCAN+rVV10's own states, and needn't suit a method whose value is between others. DFT's are from central differences of 0.03 Å, which soften the turning of an X–H, so that a free H₂'s or HF's reads up to about 200i cm⁻¹. "}, "known_errors": ["This sort of step missed our check against measurements. Against 4 measured apparent activation energies, of silanes with silica's OH and of water with Al–CH₃, with zero-point terms added, r²SCAN+rVV10 was off by 0.27 eV on average (31% of their mean size), and too low in 2. On the same structures the error was 0.26 eV (30%) in HSE06-D3(BJ), 0.28 eV (33%) in rev-vdW-DF2, 0.48 eV (56%) in RPBE. Of 5 differences over 0.3 eV between those cases, r²SCAN+rVV10 had the right sign in 3, and was off by 0.45 eV (55%) on average. One reference was measured in supercritical CO₂, and one is our slope through two measured rates. No barrier of a metal precursor, or on a nitride, was checked. As a rough test of energies, one molecule's ligand exchanges in r²SCAN+rVV10 released this share of a whole cycle's measured heat, which includes the film's condensation: 72% for Al₂O₃. These checks, and any counts of repeated searches, are from calculations in our DFT code, another code. On our DFT code's structures for 81 cases, VASP's barriers and energies differed from that code's by a mean 0.016 eV in r²SCAN+rVV10 (1.4% of their mean size), by 0.009 eV or less in HSE06-D3(BJ) and RPBE (under 1%), and by 0.031 eV in rev-vdW-DF2 (3%). In the 38 quickest of 64 cases that were repeated whole, r²SCAN+rVV10's values differed by a median 0.013 eV (1%). But three of those searches ended with another path or site, and had values up to fourfold, or 1.5 eV, apart.", "In 97 random steps of this kind, searched with one potential, a second search with twice the tries found a path more than 0.1 eV lower, or one with no barrier, in 16, where barriers averaged 0.9 eV. Three slower ones hadn't ended, and neither search can find a mechanism that wasn't among its routes.", "In our DFT code, a finer k-mesh moved barriers and reaction energies by under 0.01 eV on average (under 1%), and by 0.17 eV at most.", "Energies are electronic ones, extrapolated to no smearing, with no zero-point, thermal or entropy terms and no spin–orbit coupling. They hold for this slab and coverage, and the slab's size wasn't varied for this case."], "reacting_bonds": {"site_and_mechanism": "at an OH bonded to one Hf and one In, with that group's own hydrogen", "bonds_to_form": ["H123–C127"], "bonds_to_break": ["O120–H123", "In126–C127"]}, "outcome": "One saddle was found on the path.", "values": [{"quantity": "barrier", "definition": "The energy of the saddle less that of the surface before the step. The path itself starts 0.15 eV above the latter, and no barrier between those two was calculated.", "eV": {"r²SCAN+rVV10": 1.58, "HSE06-D3(BJ)": 1.68, "rev-vdW-DF2": 1.51, "RPBE": 1.54}, "agreement": "The slab's 3 methods with dispersion span 0.17 eV, or 11% of r²SCAN+rVV10's value.", "zero_point_term_to_add_eV": {"r²SCAN+rVV10": -0.13}}, {"quantity": "reverse barrier", "definition": "The energy of the saddle less that of the path's end.", "eV": {"r²SCAN+rVV10": 1.24, "HSE06-D3(BJ)": 1.25, "rev-vdW-DF2": 1.2, "RPBE": 1.3}, "agreement": "The slab's 3 methods with dispersion span 0.05 eV, or 4% of r²SCAN+rVV10's value.", "zero_point_term_to_add_eV": {"r²SCAN+rVV10": -0.12}}, {"quantity": "reaction energy", "definition": "The energy of the products apart less that of the surface before the step. It's negative where the step releases energy. The surface after was relaxed from this path's end, and may not be in its lowest form.", "eV": {"r²SCAN+rVV10": 0.59, "HSE06-D3(BJ)": 0.69, "rev-vdW-DF2": 0.49, "RPBE": 0.09}, "agreement": "The slab's 3 methods with dispersion agree on the sign, and span 0.20 eV, or 34% of r²SCAN+rVV10's value. RPBE, without dispersion, has the same sign as r²SCAN+rVV10.", "zero_point_term_to_add_eV": {"r²SCAN+rVV10": -0.04}}, {"quantity": "reaction energy before anything leaves", "definition": "The energy of the path's end less that of the surface before the step.", "eV": {"r²SCAN+rVV10": 0.34, "HSE06-D3(BJ)": 0.43, "rev-vdW-DF2": 0.31, "RPBE": 0.25}, "agreement": "The slab's 3 methods with dispersion agree on the sign, and span 0.12 eV, or 35% of r²SCAN+rVV10's value. RPBE, without dispersion, has the same sign as r²SCAN+rVV10.", "zero_point_term_to_add_eV": {"r²SCAN+rVV10": -0.02}}, {"quantity": "desorption energy of what leaves", "definition": "The energy of the products apart less that of the path's end. It includes the surface's relaxation afterwards, and no barrier to it was searched for.", "eV": {"r²SCAN+rVV10": 0.25, "HSE06-D3(BJ)": 0.26, "rev-vdW-DF2": 0.18, "RPBE": -0.15}, "agreement": "The slab's 3 methods with dispersion agree on the sign, and span 0.08 eV, or 32% of r²SCAN+rVV10's value. RPBE, without dispersion, has the opposite sign to r²SCAN+rVV10.", "zero_point_term_to_add_eV": {"r²SCAN+rVV10": -0.02}}], "rate_constants": {"about": "log₁₀ of rates in s⁻¹ over one saddle at one site, by harmonic transition-state theory. Each takes its method's energies, and r²SCAN+rVV10's quantum vibrations of the atoms that the zero-point terms cover, with those under 50 cm⁻¹ raised to that. The spread is that of the methods with dispersion. It isn't the whole error, since tunnelling, other paths, anharmonic motion and the other atoms' entropy are left out. None is given where a barrier is too low for the theory, or from a molecule that the method binds by under 3kT. They haven't been checked against measurements, and aren't rates of growth or etching.", "tables": [{"of": "From the surface before the step over the saddle.", "rates": [{"celsius": 100, "log10_per_second": {"r²SCAN+rVV10": -6.6, "HSE06-D3(BJ)": -8.0, "rev-vdW-DF2": -5.8, "RPBE": -6.2}, "spread_in_decades": 2.2}, {"celsius": 200, "log10_per_second": {"r²SCAN+rVV10": -2.5, "HSE06-D3(BJ)": -3.5, "rev-vdW-DF2": -1.8, "RPBE": -2.1}, "spread_in_decades": 1.7}, {"celsius": 300, "log10_per_second": {"r²SCAN+rVV10": 0.3, "HSE06-D3(BJ)": -0.6, "rev-vdW-DF2": 0.8, "RPBE": 0.6}, "spread_in_decades": 1.4}, {"celsius": 400, "log10_per_second": {"r²SCAN+rVV10": 2.2, "HSE06-D3(BJ)": 1.4, "rev-vdW-DF2": 2.7, "RPBE": 2.4}, "spread_in_decades": 1.3}]}, {"of": "Backwards from the path's end over the saddle. The molecule can desorb instead, so this doesn't rank gases by how readily they react.", "rates": [{"celsius": 100, "log10_per_second": {"r²SCAN+rVV10": -3.6, "HSE06-D3(BJ)": -3.9, "rev-vdW-DF2": -3.2, "RPBE": null}, "spread_in_decades": 0.7}, {"celsius": 200, "log10_per_second": {"r²SCAN+rVV10": -0.5, "HSE06-D3(BJ)": -0.7, "rev-vdW-DF2": -0.1, "RPBE": null}, "spread_in_decades": 0.6}, {"celsius": 300, "log10_per_second": {"r²SCAN+rVV10": 1.5, "HSE06-D3(BJ)": 1.4, "rev-vdW-DF2": 1.8, "RPBE": null}, "spread_in_decades": 0.4}, {"celsius": 400, "log10_per_second": {"r²SCAN+rVV10": 3.0, "HSE06-D3(BJ)": 2.9, "rev-vdW-DF2": null, "RPBE": null}}]}]}, "notes": ["A separate search over sites and conformers found no product of this equation alone that lies more than 0.05 eV below this path's.", "HSE06-D3(BJ)'s exact exchange is on VASP's coarser grid (PRECFOCK = Fast). "], "states": {"about": "All of these are r²SCAN+rVV10's, unless a key names another method. An atom's number is its place in the cell, and a bonded neighbour is any atom within about 1.3 times the sum of the covalent radii, which at a saddle can be a mere contact. Energies count from the surface before the step, with any arriving gas far away. An imaginary wavenumber is from DFT's curvature along a direction that the optimiser's model gave, so its size is roughly a lower limit. Stiff vibrations are the harmonic ones above 1300 cm⁻¹, of the atoms around the reacting bonds alone. A slab's gap and edges are those of the whole thin slab at its k-points, surface states and underside included, so they aren't the material's own. Where a molecule has no bound empty level, its LUMO is a state of its box. The dipole is the whole cell's, and is positive where its positive end is on top. Bader's charges are from VASP's smooth valence density, in basins that critic2 found, and in tests lay up to 0.23 e from those of our DFT code (about 6% of Si's, and 10% of H's). ", "in_order": [{"state": "the surface before the step", "is": "a minimum", "energy_eV": 0.0, "lengths_Å": {"H123–C127": 4.24, "O120–H123": 0.97, "In126–C127": 2.16}, "bonded_neighbours_Å": {"O120": "H123 0.97, Hf97 2.12, In126 2.21", "H123": "O120 0.97", "In126": "O115 2.14, O120 2.21, C131 2.15, C127 2.16", "C127": "H130 1.09, H128 1.09, H129 1.10, In126 2.16"}, "bader_charges_e": {"O120": -1.31, "H123": 0.63, "In126": 1.44, "C127": -0.4}, "gap_eV": {"r²SCAN+rVV10": 4.55, "HSE06-D3(BJ)": 5.43}, "band_edges_from_the_vacuum_eV": {"r²SCAN+rVV10": {"highest_filled": -6.46, "lowest_empty": -1.91}, "HSE06-D3(BJ)": {"highest_filled": -7.0, "lowest_empty": -1.57}}, "dipole_e_Å": 0.2}, {"state": "the path's start", "is": "a minimum", "energy_eV": 0.15, "lengths_Å": {"H123–C127": 3.07, "O120–H123": 0.96, "In126–C127": 2.16}}, {"state": "the saddle", "is": "a saddle", "energy_eV": 1.58, "lengths_Å": {"H123–C127": 1.42, "O120–H123": 1.25, "In126–C127": 2.46}, "angles_deg": {"O120–H123–C127": 165, "In126–C127–H123": 56}, "imaginary_wavenumber_per_cm": 1391, "bonded_neighbours_Å": {"O120": "H123 1.25, Hf97 2.01, In126 2.11", "H123": "O120 1.25, In126 2.03", "In126": "H123 2.03, O115 2.07, O120 2.11, C131 2.13, C127 2.46", "C127": "H128 1.09, H130 1.10, H129 1.10, In126 2.46"}, "bader_charges_e": {"O120": -1.24, "H123": 0.43, "In126": 1.55, "C127": -0.39}, "gap_eV": {"r²SCAN+rVV10": 4.06, "HSE06-D3(BJ)": 4.98}, "dipole_e_Å": 0.31}, {"state": "the path's end", "is": "a minimum", "energy_eV": 0.34, "lengths_Å": {"H123–C127": 1.09, "O120–H123": 3.09, "In126–C127": 3.72}, "bonded_neighbours_Å": {"O120": "Hf97 1.94, In126 2.00", "H123": "C127 1.09", "In126": "O120 2.00, O115 2.11, O112 2.37, C131 2.13", "C127": "H128 1.09, H129 1.09, H130 1.09, H123 1.09"}, "bader_charges_e": {"O120": -1.22, "H123": -0.01, "In126": 1.59, "C127": -0.06}, "gap_eV": {"r²SCAN+rVV10": 4.24, "HSE06-D3(BJ)": 5.29}, "dipole_e_Å": 0.27, "other_bonds_since_the_reactants": "O112–In126 formed"}, {"state": "the surface after the step", "is": "a minimum", "stiff_vibrations_per_cm": [1445, 1447, 3046, 3146, 3150], "bonded_neighbours_Å": {"O120": "Hf97 1.94, In126 2.01", "In126": "O120 2.01, O115 2.11, O112 2.35, C131 2.13"}, "bader_charges_e": {"O120": -1.22, "In126": 1.58}, "gap_eV": {"r²SCAN+rVV10": 4.22, "HSE06-D3(BJ)": 5.27}, "band_edges_from_the_vacuum_eV": {"r²SCAN+rVV10": {"highest_filled": -6.16, "lowest_empty": -1.94}, "HSE06-D3(BJ)": {"highest_filled": -6.9, "lowest_empty": -1.63}}, "dipole_e_Å": 0.2, "other_bonds_since_the_reactants": "O112–In126 formed, and Hf106–O112 parted"}, {"state": "the leaving gas", "is": "a molecule of CH₄", "lengths_Å": {"H123–C127": 1.09}, "bonded_neighbours_Å": {"H123": "C127 1.09", "C127": "H123 1.09, H130 1.09, H128 1.09, H129 1.09"}, "bader_charges_e": {"H123": 0.0, "C127": 0.06}, "homo_lumo_gap_eV": {"r²SCAN+rVV10": 9.67, "HSE06-D3(BJ)": 10.15}}]}, "structures": {"about": "Positions in Å of the reacting groups and the atoms that hold them, with the vacuum along +z. The slab is periodic in its plane, so two bonded atoms may be printed a cell apart. The minima and saddles are r²SCAN+rVV10's.", "the path's start": "Hf97 8.28 9.32 14.76; O112 9.53 5.33 15.56; O115 6.70 6.37 16.06; O120 8.07 9.24 16.86; H123 7.44 9.90 17.15; In126 7.40 7.34 17.85; C127 5.50 8.02 18.61; H128 5.63 8.69 19.46; H129 4.89 7.17 18.94; H130 4.93 8.56 17.84; C131 9.24 6.47 18.53", "the saddle": "Hf97 8.26 9.31 14.82; O112 9.50 5.38 15.63; O115 6.67 6.33 16.07; O120 8.10 9.04 16.81; H123 7.06 8.99 17.51; In126 7.81 7.11 17.61; C127 6.03 8.60 18.39; H128 6.19 9.32 19.20; H129 5.71 7.67 18.89; H130 5.15 8.91 17.81; C131 8.97 6.00 19.01", "the path's end": "Hf97 8.24 9.27 14.89; O112 9.39 5.60 15.79; O115 6.62 6.30 16.05; O120 8.14 8.77 16.76; H123 5.39 8.16 18.05; In126 8.17 6.86 17.37; C127 4.64 7.45 18.41; H128 4.44 7.66 19.46; H129 4.99 6.43 18.30; H130 3.71 7.59 17.85; C131 8.50 5.80 19.19"}, "run_times": ["search for the lowest product with the learned potential PET-MAD and D3(BJ), 2 runs (134 to 139 atoms): 257 to 647 s each on 16 vCPUs (AMD EPYC).", "first guesses at the step's saddles with the learned potential PET-MAD and D3(BJ), 2 runs (134 to 139 atoms): 629 to 867 s each on 16 vCPUs (AMD EPYC).", "relaxations with a learned potential, and not DFT, 2 runs (129 to 134 atoms): 13 to 66 s each on one shared H100.", "checks of the proposed structures with the learned potential PET-MAD and D3(BJ), 3 runs (134 to 139 atoms): 97 to 259 s each on 8 vCPUs (AMD EPYC, Intel Xeon).", "r²SCAN+rVV10 relaxation in VASP, with the learned potential PET-MAD choosing the steps (126 atoms): 1,140 s on 16 vCPUs (Intel Xeon).", "r²SCAN+rVV10 single point in VASP, after a rough start in RPBE, 13 runs (126 to 134 atoms): 452 to 880 s each on 32 vCPUs (AMD EPYC, Intel Xeon).", "r²SCAN+rVV10 relaxation of a molecule in VASP, with the learned potential PET-MAD choosing the steps, 3 runs (5 to 13 atoms): 66 to 1,842 s each on 8 vCPUs (AMD EPYC).", "r²SCAN+rVV10 single point of a molecule in VASP, after a rough start in RPBE, 3 runs (5 to 13 atoms): 76 to 201 s each on 8 vCPUs (AMD EPYC, Intel Xeon).", "r²SCAN+rVV10 relaxation in VASP, with the learned potential PET-MAD choosing the steps, 9 runs (129 to 134 atoms): 616 to 985 s each on 32 vCPUs (AMD EPYC, Intel Xeon).", "search for the step's paths with the learned potential PET-MAD and D3(BJ) (134 atoms): 4,418 s on 16 vCPUs (AMD EPYC).", "searches for saddles and their ends with a learned potential, and not DFT, 3 runs (134 atoms): 5 to 76 s each on one shared H100.", "turning groups about their bonds, with no energies: 2 s on 4 vCPUs (AMD EPYC).", "r²SCAN+rVV10 search for saddles and their ends in VASP, with the learned potential PET-MAD choosing the steps (134 atoms): 20,132 s on 32 vCPUs (AMD EPYC).", "rev-vdW-DF2 single point of a molecule in VASP, after a rough start in RPBE (5 atoms): 31 s on 8 vCPUs (AMD EPYC).", "RPBE single point of a molecule in VASP, after a rough start in RPBE (5 atoms): 16 s on 8 vCPUs (AMD EPYC).", "HSE06-D3(BJ) single point of a molecule in VASP, after a rough start in RPBE (5 atoms): 20 s on 8 vCPUs (AMD EPYC).", "rev-vdW-DF2 single point in VASP, after a rough start in RPBE, 4 runs (129 to 134 atoms): 378 to 576 s each on 16 vCPUs (AMD EPYC, Intel Xeon).", "RPBE single point in VASP, after a rough start in RPBE, 4 runs (129 to 134 atoms): 296 to 387 s each on 16 vCPUs (AMD EPYC, Intel Xeon).", "HSE06-D3(BJ) single point in VASP, after a rough start in RPBE, 4 runs (129 to 134 atoms): 1,592 to 2,246 s each on 32 vCPUs (AMD EPYC).", "r²SCAN+rVV10 force constants by finite differences in VASP, 4 runs (129 to 134 atoms): 8,629 to 15,790 s each on 32 vCPUs (AMD EPYC).", "r²SCAN+rVV10 force constants by finite differences in VASP (5 atoms): 515 s on 8 vCPUs (AMD EPYC)."]}